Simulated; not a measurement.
{"formula": "MgZnO2", "space_group": "Pmc2_1", "property": "a dopant's or impurity's charge states, levels and formation energy", "of": {"defect": "Ag on Zn's site"}, "series": ["Guests on Zn's site in MgZnO2 (Pmc2_1)", "Ag on Zn's site in different crystals"], "results": {"r²SCAN": {"method": {"name": "r²SCAN supercell at one k-point, searched from several starting structures in PBEsol, corrected for its size, and set against HSE06's band edges, with the energies of the states that are stable or nearly so from a larger supercell of 160 atoms", "program": "VASP 6.6.1 for the supercells and the alignment of the band edges, and our DFT code for the host's permittivities, gap in HSE06 and competing phases, with our own scripts for the search, the relaxations and the size correction", "known_error": "As it's run here, against 33 measured levels of 4d and 5d metals on a site (21 in Si or Ge), this method was 0.18 eV off on average, or 14% of the gap (35% at worst), and mostly too high, where guessing mid-gap is 26% off. Any that it didn't find in the gap (5) count as at its edge. That passed our mark. As it's run here, 23 levels of single acceptors were 0.20 eV from measured ones on average, or 48% of their mean depth, and mostly too deep. It gave no value for 1 more, which may be the harder ones. The tests of the method as it's run here weren't blind: the calculation, and our rules for which values count, were refined after results on those cases had been seen, though nothing was fitted to them. With earlier builds and no larger supercell, a blind test missed our pass mark on 15 acceptors, whose depths were 0.20 eV from measured ones on average (75% of the mean depth), and mostly too large. Formation energies were checked only for 8 interstitial 3d metals in Si, and were 0.43 eV (16%) from measured ones on average, and mostly too low.", "formation_energies": "They are VASP's, all raised by 0.01 eV, which is our DFT code's difference from it on single points at a charge of 0, each with its own elements. That is because VASP's PAW files here are lighter."}, "values": {"host_band_gap_in_HSE06_eV": 3.87, "stable_charges": [1, 0, -1], "transition_levels": [{"charges": "+1/0", "above_valence_band_eV": 1.01, "below_conduction_band_eV": 2.85}, {"charges": "0/-1", "above_valence_band_eV": 1.98, "below_conduction_band_eV": 1.89}], "formation_energy_with_fermi_level_at_valence_band_top_eV": {"+1": 1.13, "0": 2.14, "-1": 4.12}, "formation_energy_with_fermi_level_in_mid_gap_eV": 2.14, "growth_for_these_energies": {"favours_the_defect": "most", "chemical_potentials_from_elements_at_0_K_eV": {"Ag": 0.0, "Zn": -2.18}, "in_equilibrium_with": ["the phases into which the crystal would decompose, in its place", "elemental Ag", "O₂ gas at 1000 K and 1 bar", "solid ZnO from the Materials Project"]}, "unpaired_electrons": {"+1": 2, "0": 1, "-1": 0}, "capture_of_a_carrier": {"charge_before": -1, "captures": "hole", "zero_phonon_line_eV": 1.98, "relaxation_energy_eV": 0.57, "mean_phonon_energy_meV": null, "huang_rhys_factor": null, "classical_barrier_to_nonradiative_capture_eV": 0.86, "emission_peak_if_radiative_eV": 1.41, "emission_width_at_300_K_eV": null}}, "bader_charges": {"method": "Bader's partition of r²SCAN's density in our DFT code, on VASP's structures and spins, in units of e. They are usually much smaller than formal charges.", "by_the_cell's_charge": {"+1": {"guest": 0.96, "atom_that_it_replaces": 1.27, "nearest_neighbours": [{"element": "O", "count": 4, "mean_charge": -1.31, "in_the_perfect_crystal": -1.5}]}, "0": {"guest": 0.79, "atom_that_it_replaces": 1.27, "nearest_neighbours": [{"element": "O", "count": 4, "mean_charge": -1.41, "in_the_perfect_crystal": -1.5}]}, "−1": {"guest": 0.47, "atom_that_it_replaces": 1.27, "nearest_neighbours": [{"element": "O", "count": 4, "mean_charge": -1.49, "in_the_perfect_crystal": -1.5}]}}}, "second_code": {"method": "Our DFT code repeated the stable states in r²SCAN as single points on VASP's structures and spins, with its own PAW files and its own energies of the elements. It then searched each for a lower electronic state, with the spin free and the atoms held. The structures, the band edges, any change in a larger supercell and any hydrogen-like estimate are taken from the first calculation, so those aren't checked.", "levels_above_valence_band": {"(+1/0)": {"VASP_eV": 1.01, "dft_eV": 1.03, "difference_as_percent_of_the_gap": 0.4}, "(0/−1)": {"VASP_eV": 1.98, "dft_eV": 1.99, "difference_as_percent_of_the_gap": 0.2}}, "formation_energy_from_the_elements_in_mid_gap": {"VASP_eV": 4.32, "dft_eV": 4.33, "difference_as_percent": 0.2}, "search_by_charge": {"+1": "It found no state more than 0.05 eV lower.", "0": "It found no state more than 0.05 eV lower.", "−1": "It found no state more than 0.05 eV lower."}}, "g0w0": {"method": "Our DFT code ran G₀W₀ from r²SCAN, without spin–orbit coupling, on the host's own cell, with a k-mesh of 4×3×3, and on the defect's closed shells, with the supercell's 64 sites and one k-point. A closed shell's quasiparticle gives the level with the atoms held, and our own code corrects that for the cell's size, taking its charge as a point. VASP's energy of the relaxation that follows is added where an electron leaves, and subtracted where one arrives. A level that takes several electrons at once is the mean of its steps. These levels weren't converged in the cell's size or checked against measurements, and a d or f level can depend strongly on the functional from which G₀W₀ starts.", "host's_gap_eV": 4.8, "levels": {"(0/−1)": {"r²SCAN's_level_as_percent_of_HSE06's_gap": 51, "G₀W₀'s_level_above_its_valence_band_eV": 2.08, "as_percent_of_its_gap": 43, "steps": [{"from_charge": -1, "to_charge": 0, "G₀W₀'s_level_with_the_atoms_held_eV": 1.51, "r²SCAN's_relaxation_energy_eV": 0.57}]}}}}, "HSE06": {"method": {"name": "HSE06 supercell at one k-point, with the atoms relaxed from where r²SCAN left them after a search in PBEsol, and corrected for its size, with r²SCAN's changes of energy in a larger supercell of 160 atoms", "program": "Our DFT code, after the semilocal runs in VASP 6.6.1, with our own scripts for the search, the relaxations and the size correction", "known_error": "As it's run here, against 33 measured levels of 4d and 5d metals on a site (21 in Si or Ge), this method was 0.12 eV off on average, or 10% of the gap (32% at worst), and mostly too high, where guessing mid-gap is 26% off. Any that it didn't find in the gap (6) count as at its edge. That passed our mark. As it's run here, 22 levels of single acceptors were 0.12 eV from measured ones on average, or 29% of their mean depth. It gave no value for 2 more, which may be the harder ones. The tests of the method as it's run here weren't blind: the calculation, and our rules for which values count, were refined after results on those cases had been seen, though nothing was fitted to them."}, "values": {"host_band_gap_eV": 3.87, "stable_charges": [1, 0, -1], "transition_levels": [{"charges": "+1/0", "above_valence_band_eV": 0.65, "below_conduction_band_eV": 3.22}, {"charges": "0/-1", "above_valence_band_eV": 1.76, "below_conduction_band_eV": 2.11}], "capture_of_a_carrier": {"charge_before": 0, "captures": "electron", "zero_phonon_line_eV": 2.11, "relaxation_energy_eV": 0.96, "mean_phonon_energy_meV": 63, "huang_rhys_factor": 15.2, "classical_barrier_to_nonradiative_capture_eV": 0.34, "emission_peak_if_radiative_eV": 1.15, "emission_width_at_300_K_eV": 0.63}}}, "DD-RSH-CAM": {"method": {"name": "DD-RSH-CAM supercell at one k-point, with the atoms relaxed from where r²SCAN left them after a search in PBEsol, and corrected for its size, with r²SCAN's changes of energy in a larger supercell of 160 atoms", "program": "Our DFT code, after the semilocal runs in VASP 6.6.1, with our own scripts for the search, the relaxations and the size correction", "known_error": "As it's run here, against 31 measured levels of 4d and 5d metals on a site (21 in Si or Ge), this method was 0.17 eV off on average, or 13% of the gap (32% at worst), and mostly too high, where guessing mid-gap is 25% off. Any that it didn't find in the gap (6) count as at its edge. That passed our mark. It gave no value for 2 more. As it's run here, 20 levels of single acceptors were 0.53 eV from measured ones on average, or 122% of their mean depth, and mostly too deep. We count that as a miss. It gave no value for 4 more, which may be the harder ones. The tests of the method as it's run here weren't blind: the calculation, and our rules for which values count, were refined after results on those cases had been seen, though nothing was fitted to them."}, "values": {"host_band_gap_eV": 5.73, "stable_charges": [1, 0, -1], "transition_levels": [{"charges": "+1/0", "above_valence_band_eV": 1.79, "below_conduction_band_eV": 3.94}, {"charges": "0/-1", "above_valence_band_eV": 2.88, "below_conduction_band_eV": 2.85}], "capture_of_a_carrier": {"charge_before": -1, "captures": "hole", "zero_phonon_line_eV": 2.88, "relaxation_energy_eV": 0.93, "mean_phonon_energy_meV": 55, "huang_rhys_factor": 16.9, "classical_barrier_to_nonradiative_capture_eV": 1.02, "emission_peak_if_radiative_eV": 1.95, "emission_width_at_300_K_eV": 0.6}}}}, "agreement": "The functionals r²SCAN, HSE06 and DD-RSH-CAM agree that this defect can turn positive (a donor level) or negative (an acceptor level), and that it is stable at a charge of +1, 0 and −1. A level counts here however deep it is, and needn't dope the crystal. Of the levels that can be compared, (+1/0) differs most: r²SCAN, HSE06 and DD-RSH-CAM put it 26%, 17% and 31% of the way up their gaps, and differ by 14% of the gap. These results aren't independent: the hybrids start from r²SCAN's structures and spins, or from each other's, and try no other charge, and r²SCAN takes HSE06's band edges.", "formation_energy_from_the_elements_in_mid_gap": {"about": "The guest comes from its element at 0 K, and any atom that it replaces returns to its own, so no compound limits their chemical potentials. The Fermi level is in the middle of HSE06's gap, and each method has its own lowest charge there. The elements have r²SCAN's structures and magnetic orders in each method, but for weak moments and moves worth under 0.05 eV, and any change that r²SCAN found in a larger supercell is added in each. Unless it's noted otherwise, the r²SCAN and rev-vdW-DF2 values are VASP's, shifted by our DFT code's difference from it on single points in r²SCAN. The HSE06 value comes from the same code and supercells as its levels, with no dispersion forces. The rev-vdW-DF2 value comes from single points in VASP on r²SCAN's structures and spins, at each charge within 0.5 eV of the lowest in r²SCAN. HSE06's and rev-vdW-DF2's formation energies haven't been checked against measurements. The charge in mid-gap is 0 in r²SCAN, −1 in HSE06, 0 in rev-vdW-DF2.", "r²SCAN": {"program": "VASP, shifted towards our DFT code", "charge": 0, "energy_eV": 4.33}, "HSE06": {"program": "our DFT code", "charge": -1, "energy_eV": 4.46, "by_charge_with_fermi_level_at_valence_band_top_eV": {"+1": 3.99, "0": 4.63, "−1": 6.39}}, "rev-vdW-DF2": {"program": "VASP, shifted towards our DFT code", "charge": 0, "energy_eV": 4.2}, "agreement": {"on_the_sign": "they agree", "spread_eV": 0.26, "spread_as_percent_of_the_mean_size": 6}}, "explaining_quantities": {"about": "These are for the first supercell, and the charges that came out stable, except those whose energy is only an estimate. Each functional relaxes from the last one's structure, and stops once it's predicted to gain under 8 meV more (16 in r²SCAN, after its first step), so distances may be a few hundredths of an Å off its own minimum, or still the last one's. One k-point can split bonds that should be equal, by as much as 6% for a soft centre in a narrow gap, and so a splitting of that size doesn't show a real distortion. A guest's move off its site may be false too. Orbitals are Kohn–Sham ones at the supercell's one k-point, which misses the band edges, and count from that functional's own valence-band top with no correction for the cell's charge, so they aren't transition levels. The nearest atoms needn't all be bonded.", "host_band_edges_on_r²SCAN's_structure_with_the_mean_potentials_aligned": {"r²SCAN": {"valence_band_top_eV": 0.0, "conduction_band_bottom_eV": 2.66}, "HSE06": {"valence_band_top_eV": -0.92, "conduction_band_bottom_eV": 2.95}}, "host_static_permittivity_in_r²SCAN_principal_values": [6.5, 6.9, 7.7], "r²SCAN": {"moments_and_shares": "within VASP's atomic spheres", "nearest_atoms_of_the_replaced_atom_Å": {"O": [1.97, 1.98, 1.98, 1.99]}, "by_charge": {"+1": {"nearest_atoms_Å": {"O": [2.12, 2.15, 2.15, 2.15]}, "guest_off_its_site_Å": 0.12, "largest_move_of_a_host_atom_Å": 0.23, "the_cell's_moment_μB": 2, "moment_on_the_guest_μB": 0.54, "highest_filled_orbital": {"eV": -0.08, "percent_on_the_guest": 0}, "lowest_empty_orbital": {"eV": 0.3, "percent_on_the_guest": 30}}, "0": {"nearest_atoms_Å": {"O": [2.16, 2.18, 2.18, 2.26]}, "guest_off_its_site_Å": 0.09, "largest_move_of_a_host_atom_Å": 0.26, "the_cell's_moment_μB": 1, "moment_on_the_guest_μB": 0.36, "highest_filled_orbital": {"eV": 0.43, "percent_on_the_guest": 35}, "lowest_empty_orbital": {"eV": 0.68, "percent_on_the_guest": 44}}, "-1": {"nearest_atoms_Å": {"O": [2.28, 2.29, 2.29, 2.31]}, "guest_off_its_site_Å": 0.03, "largest_move_of_a_host_atom_Å": 0.32, "the_cell's_moment_μB": 0, "highest_filled_orbital": {"eV": 0.97, "percent_on_the_guest": 51}, "lowest_empty_orbital": {"eV": 3.55, "percent_on_the_guest": 4}}}}, "HSE06": {"moments_and_shares": "Hirshfeld's and Voronoi's, in our DFT code", "nearest_atoms_of_the_replaced_atom_Å": {"O": [1.97, 1.98, 1.98, 1.99]}, "by_charge": {"+1": {"nearest_atoms_Å": {"O": [2.09, 2.1, 2.11, 2.12]}, "guest_off_its_site_Å": 0.14, "largest_move_of_a_host_atom_Å": 0.24, "the_cell's_moment_μB": 2, "moment_on_the_guest_μB": 0.64, "highest_filled_orbital": {"eV": -0.09, "percent_on_the_guest": 18}, "lowest_empty_orbital": {"eV": 1.44, "percent_on_the_guest": 33}}, "0": {"nearest_atoms_Å": {"O": [2.11, 2.14, 2.15, 2.27]}, "guest_off_its_site_Å": 0.11, "largest_move_of_a_host_atom_Å": 0.24, "the_cell's_moment_μB": 1, "moment_on_the_guest_μB": 0.46, "highest_filled_orbital": {"eV": 0.5, "percent_on_the_guest": 24}, "lowest_empty_orbital": {"eV": 2.01, "percent_on_the_guest": 46}}, "-1": {"nearest_atoms_Å": {"O": [2.27, 2.27, 2.27, 2.29]}, "guest_off_its_site_Å": 0.02, "largest_move_of_a_host_atom_Å": 0.32, "the_cell's_moment_μB": 0, "highest_filled_orbital": {"eV": 1.06, "percent_on_the_guest": 42}, "lowest_empty_orbital": {"eV": 4.78, "percent_on_the_guest": 3}}}}, "DD-RSH-CAM": {"moments_and_shares": "Hirshfeld's and Voronoi's, in our DFT code", "nearest_atoms_of_the_replaced_atom_Å": {"O": [1.98, 1.98, 1.98, 1.99]}, "by_charge": {"+1": {"nearest_atoms_Å": {"O": [2.08, 2.09, 2.15, 2.16]}, "guest_off_its_site_Å": 0.12, "largest_move_of_a_host_atom_Å": 0.25, "the_cell's_moment_μB": 2, "moment_on_the_guest_μB": 0.55, "highest_filled_orbital": {"eV": 0.21, "percent_on_the_guest": 18}, "lowest_empty_orbital": {"eV": 3.71, "percent_on_the_guest": 33}}, "0": {"nearest_atoms_Å": {"O": [2.06, 2.16, 2.17, 2.25]}, "guest_off_its_site_Å": 0.07, "largest_move_of_a_host_atom_Å": 0.22, "the_cell's_moment_μB": 1, "moment_on_the_guest_μB": 0.51, "highest_filled_orbital": {"eV": 0.56, "percent_on_the_guest": 20}, "lowest_empty_orbital": {"eV": 4.28, "percent_on_the_guest": 52}}, "-1": {"nearest_atoms_Å": {"O": [2.27, 2.28, 2.28, 2.31]}, "guest_off_its_site_Å": 0.02, "largest_move_of_a_host_atom_Å": 0.34, "the_cell's_moment_μB": 0, "highest_filled_orbital": {"eV": 1.11, "percent_on_the_guest": 36}, "lowest_empty_orbital": {"eV": 6.67, "percent_on_the_guest": 3}}}}}, "structure": {"host": {"relaxed_in": "r²SCAN", "relaxed_by": "our DFT code", "cell": {"a": 3.265, "b": 5.614, "c": 5.153}, "sites": [["Mg", "2a", 0, 0.1706, 0], ["Zn", "2b", 0.5, 0.333, 0.5002], ["O", "2a", 0, 0.1638, 0.6163], ["O", "2b", 0.5, 0.3324, 0.1146]], "starting_structure": "an ordered model of a disordered alloy, made by putting other elements into a structure from the Materials Project or the Crystallography Open Database and relaxing it with the learned potential PET-OMat"}, "defect_in_r²SCAN": {"supercell_vectors_Å": [[-6.529, 5.614, 5.153], [-6.529, 5.614, -5.153], [-6.529, -5.614, 5.153]], "the_16_nearest_atoms_from_the_guest_by_charge_Å": {"+1": [["O", -0.01, 2.06, 0.5], ["O", 1.75, -1.12, 0.54], ["O", -1.76, -1.11, 0.54], ["O", -0.01, -0.02, -2.15], ["O", -0.01, -0.05, 2.99], ["Zn", -0.01, 1.87, 2.48], ["Mg", 1.65, -1.0, 2.53], ["Mg", -1.66, -1.0, 2.52], ["Mg", 1.67, 2.81, -0.13], ["Mg", -1.69, 2.81, -0.13], ["Zn", 3.28, -0.05, -0.11], ["Zn", -3.3, -0.05, -0.11], ["Zn", -0.01, 1.9, -2.71], ["Mg", 1.65, -0.98, -2.71], ["Mg", -1.66, -0.98, -2.7], ["Mg", 1.64, -2.96, -0.13]], "0": [["O", 1.75, -1.14, 0.58], ["O", -0.11, 2.1, 0.58], ["O", -0.01, -0.01, -2.18], ["O", -1.87, -1.09, 0.65], ["O", -0.06, -0.04, 3.08], ["Zn", -0.08, 1.86, 2.54], ["Mg", 1.58, -0.98, 2.54], ["Mg", 1.57, 2.8, -0.06], ["Zn", 3.23, -0.03, -0.06], ["Mg", -1.73, -0.97, 2.57], ["Mg", -1.69, -0.95, -2.62], ["Mg", 1.61, -0.97, -2.67], ["Zn", -0.06, 1.9, -2.66], ["Mg", -1.76, 2.82, -0.07], ["Mg", 1.58, -2.95, -0.07], ["Zn", -3.35, -0.04, -0.04]], "-1": [["O", 1.87, -1.09, 0.72], ["O", -1.89, -1.08, 0.71], ["O", -0.02, 2.18, 0.71], ["O", -0.02, 0.02, -2.31], ["Mg", 1.63, -0.9, -2.6], ["O", -0.02, 0.01, 3.21], ["Mg", 1.62, -0.91, 2.62], ["Mg", -1.67, -0.9, -2.59], ["Mg", -1.66, -0.9, 2.61], ["Zn", -0.02, 1.92, -2.59], ["Zn", -0.02, 1.9, 2.62], ["Zn", 3.26, 0.02, 0.0], ["Mg", 1.62, 2.83, 0.0], ["Mg", 1.64, -2.84, 0.0], ["Mg", -1.66, 2.84, 0.0], ["Zn", -3.29, 0.02, 0.01]]}}}, "notes": {"on all the methods": ["Charges from +1 to −3 were calculated, in a supercell of 64 atoms whose images lie 10.0 Å apart. There, at one mean-value k-point, away from Γ, VASP relaxed 37 defect structures with PBEsol, and then, with r²SCAN, the best at each charge that the defect held. A relaxation stops, often at its first step in the second functional, once it is predicted to gain under 4 meV more in the first or 8 meV in the second (16 after its first step), and that gain is counted. One that runs out of steps may have up to 50 meV left. The size correction (after Kumagai and Oba) uses a static permittivity of 6.5 to 7.7 by axis. Of the structures in PBEsol, 12 began from random distortions, at charges of +1, 0 and −1. Where PBEsol left other forms near the best there, the lowest few were relaxed in r²SCAN too. That stage found no clearly lower state that is counted. Since the first supercell's size can decide between close structures, one more of them, at a charge of 0, was relaxed in r²SCAN in a larger one too. No clearly lower state came of that.", "Only the nearest neighbours are listed, so longer bonds may be left out.", "Every value leaves out spin–orbit coupling, which in r²SCAN hardly changes the host's gap.", "The host was relaxed with its symmetry kept. On a coarser k-mesh that both codes took, VASP's gap with the supercell's PAW files differs from our DFT code's in HSE06 by −0.040 eV (−1.0%), and in DD-RSH-CAM by −0.059 eV (−1.0%). The conduction-band bottom is set by our DFT code's gap, so depths below it from VASP's cells would change by as much against VASP's own.", "DD-RSH-CAM's share of exact exchange comes from the electronic permittivity in r²SCAN, and wasn't made self-consistent. Fitted to the screening in the random-phase approximation on r²SCAN's bands, its inverse range is 1.39 Å⁻¹.", "The search can still miss a lower structure. In 91 settled defects of a random sample, twelve further random starting structures at each charge that they held lowered the least energy at some Fermi level by over 0.1 eV in 11, in r²SCAN's first supercell. The median of those falls was 0.4 eV (17% of the gap), and the largest 1.9 eV. Counting unstable charges too, 27 of 424 states fell by over 0.1 eV. This record's values include no such further random structures.", "To scale any error here, 0.1 eV is 2.6% of this crystal's gap in HSE06. The tests and other runs of ours that the methods' notes cite mostly used earlier builds of the programs."], "on r²SCAN": ["Aligned by the mean electrostatic potential, HSE06's valence-band top lies 0.92 eV below r²SCAN's, and its conduction-band bottom 0.29 eV above r²SCAN's, whose gap is 2.66 eV with the supercell's settings. Unless it is said below, a deep level stays put while those edges move, so its depth changes by that edge's shift.", "With r²SCAN, VASP also relaxed the states that are stable or nearly so in a larger supercell, of 160 atoms whose images lie 13.1 Å apart, and corrected them likewise. That changed their energies by +0.03 eV at +1, −0.01 eV at 0 and 0.00 eV at −1. The results include those changes, while the structures and the relaxation that follows a capture are the first cell's. Any other charge takes the change of the nearest one that was repeated. Counting from the valence-band top, the first cell alone gave (+1/0) at 1.05 eV; (0/−1) at 1.98 eV.", "At a charge of −1, it has 4 O at 2.28 to 2.31 Å, where Zn had 4 O at 1.98 Å. At a charge of 0, with one unpaired electron and 57% of the atoms' spin on one Ag and one O, it has 4 O at 2.16 to 2.26 Å, where Zn had 4 O at 1.98 Å. At a charge of +1, with two unpaired electrons and 71% of the atoms' spin on one Ag and three O, it has 4 O at 2.12 to 2.15 Å, where Zn had 4 O at 1.98 Å.", "These energies put the crystal 51 meV per atom above its competing phases of other formulas, so it is taken as level with them, which narrows the chemical potentials' range or fixes them.", "At a charge of −1 the defect can capture a hole from the valence-band top, which frees 1.98 eV. The atoms then move, by 1.8 amu^½ Å in mass-weighted distance, and give 0.57 eV to phonons, so the emission peaks at 1.41 eV. Of that relaxation, 0.27 eV is the correction for the cell's size, mostly for the ions' polarisation beyond it. The motion and its forces are only those within the cell. The two states' parabolas cross 0.86 eV up, which is the classical barrier to capture without light. Any error in HSE06's gap passes into these energies. With the atoms held, the captured hole's level lies near its band as the supercell's own run has that, which needn't be at the edge from which these energies count. So it may be mixed with that band's states, which would weaken the forces, and the phonons' energy, the Huang–Rhys factor and any emission's width aren't settled. This isn't the light of a transition within Ag's own d or f shells, which wasn't calculated. In our tests of an earlier version of this method in GaN, emission peaks were 0.15 to 0.9 eV too low, or 4 to 26% of its gap.", "Where Ag has a partly filled d or f shell, its levels are less sure, since r²SCAN misplaces such a shell.", "O₂ is taken as no richer than at 1000 K and 1 bar, and all else is at 0 K. No growth is in equilibrium with so unstable a crystal. ", "HSE06 often makes so wide a gap too narrow, by a few tenths of an eV or, in the widest, by over 2 eV, so levels may lie further from one edge or both than is given, and one just inside the true gap may be missed. The edges' error also passes into the formation energies of charged states, and of those with a shallow or localised carrier.", "The chemical potentials rest on energies at 0 K in r²SCAN, by our DFT code, of the elements, the host and any competing phases, each relaxed within its symmetry and searched for lower magnetic states in small cells. Those phases were picked from lists of known and predicted crystals by earlier calculations and learned potentials' estimates, so one may have been missed. Unmeasured cells that seem to be only the host with a little of the guest weren't counted."], "on HSE06": ["Our DFT code then relaxed the perfect cell and three of the defect's structures in HSE06, on the same lattice. The perfect cell's atoms moved by up to 0.01 Å, which gained 0.01 eV, and the defect's structures were given the same moves beforehand. The valence-band top and the gap of 3.87 eV are HSE06's by our DFT code for the crystal's own cell, whose atoms were relaxed likewise, but on a k-mesh and with its symmetry kept. That hardly changed the gap.", "At each structure's end our DFT code searched for a lower electronic state, with the net spin free. The atoms were held in that search, so it can miss a state that is lower only once they have moved. For the states that count it found none more than 0.03 eV lower.", "With r²SCAN, VASP also relaxed the states that are stable or nearly so in a larger supercell, of 160 atoms whose images lie 13.1 Å apart, and corrected them likewise. That changed their energies by +0.03 eV at +1, −0.01 eV at 0 and 0.00 eV at −1. HSE06 wasn't run in that cell, and its energies at those charges are given the same changes. Any other charge takes the change of the nearest one that was repeated.", "As the Fermi level rises through the gap, the defect's charge goes from +1 to 0, then −1. (+1/0) lies 0.65 eV above the valence-band top and 3.22 eV below the conduction-band bottom. (0/−1) lies 1.76 eV above the valence-band top and 2.11 eV below the conduction-band bottom.", "Counting from the valence-band top, the study from r²SCAN's energies, in the same gap, has (+1/0) at 1.01 eV; (0/−1) at 1.98 eV.", "At a charge of −1, it has 4 O at 2.27 to 2.29 Å, where Zn had 4 O at 1.98 Å. At a charge of 0, with one unpaired electron and 71% of the atoms' spin on one Ag and one O, it has 4 O at 2.11 to 2.27 Å, where Zn had 4 O at 1.98 Å. At a charge of +1, with two unpaired electrons and 83% of the atoms' spin on one Ag and three O, it has 4 O at 2.09 to 2.12 Å, where Zn had 4 O at 1.98 Å.", "The defect's own relaxation in HSE06 gained 0.06 eV at +1, 0.04 eV at 0 and 0.01 eV at −1.", "At a charge of 0 the defect can capture an electron from the conduction-band bottom, which frees 2.11 eV. The atoms then move, by 2.1 amu^½ Å in mass-weighted distance, and give 0.96 eV to phonons, so the emission peaks at 1.15 eV. Of that relaxation, 0.34 eV is the correction for the cell's size, mostly for the ions' polarisation beyond it. The motion and its forces are only those within the cell. By the forces that set off that motion, the phonons' mean energy is 63 meV, and so the Huang–Rhys factor is 15. That makes the band 0.58 eV wide at half its height in the cold, and 0.63 eV at 300 K. The two states' parabolas cross 0.34 eV up, which is the classical barrier to capture without light. Any error in HSE06's gap passes into these energies. Stiff modes rule the phonons' mean energy, so the Huang–Rhys factor is a lower bound. This isn't the light of a transition within Ag's own d or f shells, which wasn't calculated. This hybrid's light, as it's calculated here, wasn't checked against measurement.", "Where Ag has a partly filled d or f shell, its levels are less sure, since its starting structures and spins come from semilocal functionals, and a hybrid too can misplace such a shell.", "HSE06 often makes so wide a gap too narrow, by a few tenths of an eV or, in the widest, by over 2 eV, so levels may lie further from one edge or both than is given, and one just inside the true gap may be missed.", "The search can miss holes that are trapped on separate anions, and the hybrid was given a further start for them only where its notes say so, on one choice of atoms. So a state with several holes may lie lower than any here, by some tenths of an eV or more, which would move or add levels on the valence band's side."], "on DD-RSH-CAM": ["Our DFT code then relaxed the perfect cell and three of the defect's structures in DD-RSH-CAM, on the same lattice. The perfect cell's atoms moved by up to 0.01 Å, which gained 0.01 eV, and the defect's structures were given the same moves beforehand. The valence-band top and the gap of 5.73 eV are DD-RSH-CAM's by our DFT code for the crystal's own cell, whose atoms were relaxed likewise, but on a k-mesh and with its symmetry kept. That widened the gap by 0.01 eV. DD-RSH-CAM's share of exact exchange falls from 100% at short range to 30% at long range, which is the inverse of the crystal's electronic permittivity, and is half way between at 0.3 Å.", "At each structure's end our DFT code searched for a lower electronic state, with the net spin free. The atoms were held in that search, so it can miss a state that is lower only once they have moved. For the states that count it found none more than 0.03 eV lower.", "With r²SCAN, VASP also relaxed the states that are stable or nearly so in a larger supercell, of 160 atoms whose images lie 13.1 Å apart, and corrected them likewise. That changed their energies by +0.03 eV at +1, −0.01 eV at 0 and 0.00 eV at −1. DD-RSH-CAM wasn't run in that cell, and its energies at those charges are given the same changes. Any other charge takes the change of the nearest one that was repeated.", "As the Fermi level rises through the gap, the defect's charge goes from +1 to 0, then −1. (+1/0) lies 1.79 eV above the valence-band top and 3.94 eV below the conduction-band bottom. (0/−1) lies 2.88 eV above the valence-band top and 2.85 eV below the conduction-band bottom.", "Counting from the valence-band top, the study from r²SCAN's energies, in HSE06's gap of 3.9 eV, has (+1/0) at 1.01 eV; (0/−1) at 1.98 eV. That puts (+1/0) 2.85 eV and (0/−1) 1.89 eV below HSE06's conduction-band bottom.", "At a charge of −1, it has 4 O at 2.27 to 2.31 Å, where Zn had 4 O at 1.98 Å. At a charge of 0, with one unpaired electron and 79% of the atoms' spin on one Ag and one O, it has 4 O at 2.06 to 2.25 Å, where Zn had 4 O at 1.98 Å. At a charge of +1, with two unpaired electrons and 91% of the atoms' spin on one Ag and three O, it has 4 O at 2.08 to 2.16 Å, where Zn had 4 O at 1.98 Å.", "The defect's own relaxation in DD-RSH-CAM gained 0.13 eV at +1, 0.09 eV at 0 and 0.01 eV at −1.", "At a charge of −1 the defect can capture a hole from the valence-band top, which frees 2.88 eV. The atoms then move, by 1.9 amu^½ Å in mass-weighted distance, and give 0.93 eV to phonons, so the emission peaks at 1.95 eV. Of that relaxation, 0.32 eV is the correction for the cell's size, mostly for the ions' polarisation beyond it. The motion and its forces are only those within the cell. By the forces that set off that motion, the phonons' mean energy is 55 meV, and so the Huang–Rhys factor is 17. That makes the band 0.54 eV wide at half its height in the cold, and 0.60 eV at 300 K. The two states' parabolas cross 1.0 eV up, which is the classical barrier to capture without light. Any error in DD-RSH-CAM's gap passes into these energies. Stiff modes rule the phonons' mean energy, so the Huang–Rhys factor is a lower bound. This isn't the light of a transition within Ag's own d or f shells, which wasn't calculated. This hybrid's light, as it's calculated here, wasn't checked against measurement.", "Where Ag has a partly filled d or f shell, its levels are less sure, since its starting structures and spins come from semilocal functionals, and a hybrid too can misplace such a shell.", "In our tests on oxides of Zn, Cd or main-group metals, DD-RSH-CAM's gap was usually wider than the measured one, in nine of them by 0.7 eV on average. So this gap may be too wide, and levels may lie nearer one edge or both than is given.", "The search can miss holes that are trapped on separate anions, and the hybrid was given a further start for them only where its notes say so, on one choice of atoms. So a state with several holes may lie lower than any here, by some tenths of an eV or more, which would move or add levels on the valence band's side."]}, "run_times": ["HSE06 single point, with a search for lower states, in our DFT code, 2 runs (64 atoms): 108 to 159 s each on 8 vCPUs (AMD EPYC).", "HSE06 relaxation, with a search for lower states, in our DFT code, 4 runs (64 atoms): 133 to 791 s each on 8 vCPUs (AMD EPYC).", "HSE06 band edges of the host in our DFT code (8 atoms): 12 s on 16 vCPUs (AMD EPYC).", "HSE06 relaxation of the host's own cell in our DFT code (8 atoms): 16 s on 8 vCPUs (AMD EPYC).", "HSE06 band edges of the host in our DFT code (8 atoms): 24 s on 8 vCPUs (AMD EPYC).", "DD-RSH-CAM single point, with a search for lower states, in our DFT code, 2 runs (64 atoms): 240 to 1,188 s each on 8 vCPUs (AMD EPYC).", "DD-RSH-CAM relaxation, with a search for lower states, in our DFT code, 4 runs (64 atoms): 191 to 2,644 s each on 8 vCPUs (AMD EPYC, Intel Xeon).", "DD-RSH-CAM band edges of the host in our DFT code (8 atoms): 14 s on 16 vCPUs (AMD EPYC).", "DD-RSH-CAM relaxation of the host's own cell in our DFT code (8 atoms): 81 s on 8 vCPUs (Intel Xeon).", "DD-RSH-CAM band edges of the host in our DFT code (8 atoms): 54 s on 8 vCPUs (Intel Xeon).", "HSE06 single point of a reference in our DFT code, 2 runs (1 to 2 atoms): 16 to 28 s each on 8 vCPUs (AMD EPYC).", "r²SCAN single point, with a search for lower states, in our DFT code, 4 runs (64 atoms): 29 to 152 s each on 8 vCPUs (AMD EPYC, Intel Xeon).", "r²SCAN single point of a reference in our DFT code, 2 runs (1 to 2 atoms): 4 to 6 s each on 8 vCPUs (AMD EPYC).", "G₀W₀ of the host in our DFT code (8 atoms): 10 s on 16 vCPUs (AMD EPYC).", "G₀W₀ of a doped supercell in our DFT code (64 atoms): 43 s on 16 vCPUs (Intel Xeon)."]}